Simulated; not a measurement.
{"title": "On fluorinated rutile SnO₂(110), with 9.3 F per nm², one Sn atom takes 1 Br in exchange for the surface's halide", "sort": "ligand exchange", "process": "A model of a step in thermal atomic layer etching. Materials and reagents are varied systematically, so this pair needn't be a known or workable etch.", "surface": "fluorinated rutile SnO₂(110), with 9.3 F per nm². The reacting atom is one of the top Sn atoms, chosen for its bonds to F. It starts with 5 O and 1 F as neighbours, of which 1 F is terminal.", "notation": "Each energy is that of its equation's right side less the left, so it's negative where energy is released. What isn't in square brackets is a gas.", "series": [{"series": "On fluorides and fluorinated surfaces, a metal atom takes 1 Br in exchange for the surface's halide", "what_changes": "the surface", "here": "fluorinated rutile SnO₂(110), with 9.3 F per nm²"}, {"series": "On fluorinated rutile SnO₂(110), with 9.3 F per nm², one Sn atom takes 1 of an anionic ligand in exchange for the surface's halide", "what_changes": "the ligand", "here": "Br"}, {"series": "On fluorinated rutile SnO₂(110), with 9.3 F per nm², one Sn atom takes one Br after another", "what_changes": "their number", "here": 1}], "method": {"slab": "The slab was cut from the bulk crystal, with 4 trilayers, of which the lowest 2 are held. Some of the top layer's O were each exchanged for two F, at places that were sought with the learned potential PET-MAD and ranked in r²SCAN+rVV10. Its back has the same ending, which is held too. For this record DFT relaxed all but the 78 held atoms of the slab's 156 (Sn₄₈O₈₄F₂₄), in a periodic cell of 11.71 by 11.71 Å at 70° (1.29 nm²) that is 35 Å high.", "dft": "Plane-wave PAW DFT in our DFT code, with a cutoff of 570 eV (around which the plane waves fade out), the Γ point alone, Gaussian smearing of 0.02 eV and a dipole correction. Each gas is one molecule in a box, at the same cutoff. Structures were converged on r²SCAN+rVV10's own forces, to 0.03 eV/Å unless a doubt says otherwise, by our optimiser, in which a learned potential only chooses the next point. Each energy is then a single point with a search for lower electronic states, magnetic ones included. The values in HSE06-D3(BJ), rev-vdW-DF2, RPBE and ωB97M-V are such single points on r²SCAN+rVV10's structures, and not those methods' own minima or saddles. RPBE has no dispersion term, so can put a state that dispersion binds, as it does a large adsorbed molecule, far too high.", "search": "Each changed surface was searched with the potential PET-MAD-S 1.6, learned from r²SCAN without spin, with D3(BJ) added, in 144 to 768 relaxations from random starts, short hot dynamics, ligands placed anew and hops of anions. Only forms in which every ligand is whole and bonded to the reacting atom, and no other metal atom has moved by over 1.6 Å, were counted. Those counts include a deeper search, from new starts and with more moves of anions, for the surface without its Sn atom and 4 F. The vacancy was also searched without the limit on moves, which gained 0.1 eV at most. Molecules' shapes and spins were searched with the learned potential OrbMol-v2. DFT relaxed the lowest one or few of each, and its own lowest is given. A lower form may exist."}, "known_errors": ["This sort missed our check against the temperatures at which chlorosilanes and TiCl₄ begin to etch fluoride powders, which tests only an order. Over 17 cases, the energy of an atom's whole removal from one flat face in r²SCAN+rVV10 put 28 of 38 like pairs (74%) in the measured order, where the mark was 75% and chance gives 50%. Those cases rest on seven slabs, and no other ligand or sort of surface was tested.", "A search with twice the effort and another seed led DFT to a form of one of the changed surfaces over 0.1 eV lower in 11 of 46 repeated cases (by up to 1.33 eV). Those repeats were made without any deeper search. On halides, slabs with 1.5 to 2.1 times the atoms changed 12 cases' energies by 0.076 eV on average (2.1% of their mean size), and by at most 0.22. VASP, on the same structures and where it found the same total moments, changed 26 cases' energies by 0.035 eV on average (1.3% of their mean size), and by at most 0.18. A finer k-mesh changed 24 cases' energies by 0.007 eV on average (0.2% of their mean size), and by at most 0.08.", "With two or more ligands on the atom, one search alone can miss a far lower form. ", "Molecules and crystals passed our check of the changes between like cases, against measured or tabulated enthalpies, which include the vibrations that these energies lack. r²SCAN+rVV10's mean errors, with their shares of the enthalpies' mean size, were 0.17 eV (5%) for 19 sublimations of halides, 0.10 eV (9%) for 13 gaseous dimers and adducts, 0.31 eV (33%) for 9 gas reactions that each exchange two to four F for Cl (half of it from InF₃ alone) and 0.33 eV (35%) for 4 reactions that form gaseous acetylacetonates. In the first two groups its values mostly lie above the enthalpies. On r²SCAN+rVV10's structures the four shares were 4, 8, 50 and 52% in HSE06-D3(BJ); 11, 10, 39 and 46% in rev-vdW-DF2; 43, 42, 41 and 53% in RPBE; 4, 5, 35 and 24% in ωB97M-V.", "Energies are electronic ones, extrapolated to no smearing, with no zero-point, thermal or entropy terms and no spin–orbit coupling. They hold for this slab and coverage, and the slab's size wasn't varied for this case.", "These are differences between minima. No barrier was calculated, nor any decomposition of the ligands, and each gas is the one written molecule, though some would condense or form larger ones."], "doubts": ["Binding on this face changes with the number of layers. On the bare slab, split water is bound about 0.1 eV (6%) more weakly than with five or six."], "values": [{"quantity": "energy to take up the last ligand from its acid", "definition": "[the starting surface] + HBr → [the surface with 1 Br on its Sn atom and 1 F fewer] + HF", "eV": {"r²SCAN+rVV10": -0.37, "HSE06-D3(BJ)": -0.58, "rev-vdW-DF2": -0.41, "RPBE": -0.19}, "agreement": "The 3 methods with dispersion agree on the sign, and span 0.21 eV, or 57% of r²SCAN+rVV10's value. RPBE, without dispersion, has the same sign as r²SCAN+rVV10."}, {"quantity": "energy for the atom to leave with its ligands", "definition": "[the surface with 1 Br on its Sn atom and 1 F fewer] → [the surface without its Sn atom and 4 F] + SnF₃Br", "eV": {"r²SCAN+rVV10": 5.71, "HSE06-D3(BJ)": 5.6, "rev-vdW-DF2": 4.48, "RPBE": 2.27}, "agreement": "The 3 methods with dispersion agree on the sign, and span 1.23 eV, or 22% of r²SCAN+rVV10's value. RPBE, without dispersion, has the same sign as r²SCAN+rVV10."}, {"quantity": "energy for the atom to leave as its plain halide", "definition": "[the starting surface] → [the surface without its Sn atom and 4 F] + SnF₄", "eV": {"r²SCAN+rVV10": 5.96, "HSE06-D3(BJ)": 5.73, "rev-vdW-DF2": 4.69, "RPBE": 2.67, "ωB97M-V": 5.98}, "agreement": "The 4 methods with dispersion agree on the sign, and span 1.29 eV, or 22% of r²SCAN+rVV10's value. RPBE, without dispersion, has the same sign as r²SCAN+rVV10."}, {"quantity": "energy of the whole removal from this site", "definition": "[the starting surface] + HBr → [the surface without its Sn atom and 4 F] + SnF₃Br + HF", "eV": {"r²SCAN+rVV10": 5.34, "HSE06-D3(BJ)": 5.03, "rev-vdW-DF2": 4.07, "RPBE": 2.08, "ωB97M-V": 5.35}, "agreement": "The 4 methods with dispersion agree on the sign, and span 1.28 eV, or 24% of r²SCAN+rVV10's value. RPBE, without dispersion, has the same sign as r²SCAN+rVV10."}, {"quantity": "energy to take up the last ligand from another reagent", "definition": "[the starting surface] + SiBr₄ → [the surface with 1 Br on its Sn atom and 1 F fewer] + SiFBr₃", "eV": {"r²SCAN+rVV10": -0.92, "HSE06-D3(BJ)": -0.98, "rev-vdW-DF2": -0.89, "RPBE": -0.65}, "agreement": "The 3 methods with dispersion agree on the sign, and span 0.09 eV, or 10% of r²SCAN+rVV10's value. RPBE, without dispersion, has the same sign as r²SCAN+rVV10."}, {"quantity": "energy of the whole removal from this site by that reagent", "definition": "[the starting surface] + SiBr₄ → [the surface without its Sn atom and 4 F] + SnF₃Br + SiFBr₃", "eV": {"r²SCAN+rVV10": 4.79, "HSE06-D3(BJ)": 4.62, "rev-vdW-DF2": 3.59, "RPBE": 1.62, "ωB97M-V": 4.82}, "agreement": "The 4 methods with dispersion agree on the sign, and span 1.23 eV, or 26% of r²SCAN+rVV10's value. RPBE, without dispersion, has the same sign as r²SCAN+rVV10."}], "states": {"about": "All of these are r²SCAN+rVV10's, unless a key names another method. An atom's number is its place in the cell, and a bonded neighbour is any atom within about 1.3 times the sum of the covalent radii. A slab's gap and edges are those of the whole thin slab at its k-points, surface states and underside included, so they aren't the material's own. Where a molecule has no bound empty level, its LUMO is a state of its box. The dipole is the whole cell's, and is positive where its positive end is on top. Numbers differ from state to state. Positions are those of the reacting atom, its ligands and their bonded neighbours, or of the atoms around a vacancy, with the vacuum along +z.", "each": [{"state": "the starting surface", "formula": "Sn₄₈O₈₄F₂₄", "bonded_neighbours_Å": {"Sn139": "F151 1.90, O109 2.09, O123 2.09, O131 2.09, O127 2.09, O121 2.09"}, "bonds_that_tie_it_to_the_surface_Å": {"Sn139": [2.09, 2.09, 2.09, 2.09, 2.09]}, "bader_charges_e": {"Sn139": 2.65}, "gap_eV": {"r²SCAN+rVV10": 2.17, "HSE06-D3(BJ)": 3.29}, "band_edges_from_the_vacuum_eV": {"r²SCAN+rVV10": {"highest_filled": -9.93, "lowest_empty": -7.76}, "HSE06-D3(BJ)": {"highest_filled": -10.93, "lowest_empty": -7.64}}, "dipole_e_Å": -0.01, "positions_Å": "O109 7.16 0.92 16.07; O121 9.24 0.74 18.04; O123 6.62 -1.09 18.04; O127 5.08 1.10 18.04; O131 7.70 2.94 18.04; Sn139 7.16 0.92 18.15; F151 7.16 0.92 20.05"}, {"state": "the surface with 1 Br on its Sn atom and 1 F fewer", "formula": "Sn₄₈O₈₄BrF₂₃", "bonded_neighbours_Å": {"Sn139": "O127 2.10, O123 2.10, O121 2.10, O131 2.10, O109 2.12, Br156 2.46"}, "bonds_that_tie_it_to_the_surface_Å": {"Sn139": [2.1, 2.1, 2.1, 2.1, 2.12]}, "ligands'_bonds_to_metal_atoms_Å": ["Br: Br156–Sn139 2.46"], "rise_from_its_starting_place_Å": 0.07, "bader_charges_e": {"Sn139": 2.42, "Br156": -0.42}, "gap_eV": {"r²SCAN+rVV10": 0.79, "HSE06-D3(BJ)": 1.54}, "band_edges_from_the_vacuum_eV": {"r²SCAN+rVV10": {"highest_filled": -8.3, "lowest_empty": -7.51}, "HSE06-D3(BJ)": {"highest_filled": -8.91, "lowest_empty": -7.37}}, "dipole_e_Å": 0.17, "positions_Å": "O109 7.16 0.92 16.10; O121 9.25 0.74 18.04; O123 6.61 -1.10 18.04; O127 5.07 1.10 18.04; O131 7.71 2.94 18.04; Sn139 7.16 0.92 18.22; Br156 7.16 0.92 20.68"}, {"state": "HBr", "formula": "HBr", "bonded_neighbours_Å": {"H1": "Br2 1.42"}, "bader_charges_e": {"H1": 0.13, "Br2": -0.13}}, {"state": "HF", "formula": "HF", "bonded_neighbours_Å": {"H1": "F2 0.92"}, "bader_charges_e": {"H1": 0.72, "F2": -0.72}}, {"state": "the surface without its Sn atom and 4 F", "formula": "Sn₄₇O₈₄F₂₀", "other_starts_relaxed_by_dft_lie_higher_by_eV": [0.21, 0.46], "bonded_neighbours_Å": {"O109": "Sn85 1.97, Sn90 1.98", "O121": "Sn135 1.94, Sn143 1.95", "O131": "Sn136 1.94, Sn143 1.95", "O123": "Sn139 1.95, Sn133 1.95", "O127": "Sn139 1.95, Sn134 1.95", "Sn139": "O123 1.95, O127 1.95, O110 2.01, O126 2.16, O129 2.16", "Sn143": "O131 1.95, O121 1.95, O111 2.01, O122 2.11, O132 2.11", "Sn133": "O123 1.95, O128 2.04, O117 2.05, O115 2.06, F144 2.09, F149 2.15"}, "gap_eV": {"r²SCAN+rVV10": 1.68, "HSE06-D3(BJ)": 2.74}, "dipole_e_Å": 1.01, "positions_Å": "O109 7.17 0.92 16.01; O121 9.44 0.78 18.42; O123 6.51 -1.29 18.44; O127 4.86 1.07 18.44; O131 7.81 3.11 18.42; Sn133 7.75 -2.73 18.02; Sn139 4.66 -0.83 18.03; Sn143 9.67 2.67 18.02"}, {"state": "SnF₃Br", "formula": "SnBrF₃", "bonded_neighbours_Å": {"Sn1": "F2 1.89, F4 1.89, F3 1.89, Br5 2.41"}, "bader_charges_e": {"Sn1": 2.46, "F2": -0.69, "F3": -0.69, "F4": -0.69, "Br5": -0.4}, "homo_lumo_gap_eV": {"r²SCAN+rVV10": 4.71, "HSE06-D3(BJ)": 5.63}, "positions_Å": "Sn1 7.98 8.14 7.85; F2 6.51 8.45 6.70; F3 8.25 9.75 8.81; F4 9.49 7.93 6.73; Br5 7.64 6.25 9.30"}, {"state": "SnF₄", "formula": "SnF₄", "bonded_neighbours_Å": {"Sn1": "F5 1.88, F4 1.88, F2 1.88, F3 1.88"}, "bader_charges_e": {"Sn1": 2.72, "F5": -0.68}}, {"state": "SiBr₄", "formula": "SiBr₄", "bonded_neighbours_Å": {"Si1": "Br4 2.19, Br3 2.19, Br5 2.19, Br2 2.19"}, "bader_charges_e": {"Si1": 2.72, "Br5": -0.68}}, {"state": "SiFBr₃", "formula": "SiBr₃F", "bonded_neighbours_Å": {"Si1": "F2 1.58, Br3 2.18, Br4 2.18, Br5 2.18"}, "bader_charges_e": {"Si1": 2.94, "F2": -0.86, "Br5": -0.69}}]}, "run_times": ["r²SCAN+rVV10 relaxation in our DFT code, with the learned potential PET-MAD choosing the steps, 7 runs (151 to 156 atoms): 70 to 251 s each on 16 vCPUs (AMD EPYC, Intel Xeon).", "r²SCAN+rVV10 single point in our DFT code, with a search for lower electronic states, 7 runs (151 to 156 atoms): 98 to 173 s each on 16 vCPUs (AMD EPYC).", "search for low forms with the learned potential PET-MAD and D3(BJ), 5 runs (151 to 156 atoms): 1,896 to 5,797 s each on 16 vCPUs (AMD EPYC, Intel Xeon).", "search for low forms with the learned potential PET-MAD and D3(BJ) (156 atoms): 2,001 s on 32 vCPUs (Intel Xeon).", "rev-vdW-DF2 single point in our DFT code, with a search for lower electronic states, 4 runs (151 to 156 atoms): 67 to 197 s each on 16 vCPUs (AMD EPYC, Intel Xeon).", "RPBE single point in our DFT code, with a search for lower electronic states, 4 runs (151 to 156 atoms): 55 to 137 s each on 16 vCPUs (AMD EPYC, Intel Xeon).", "HSE06-D3(BJ) single point in our DFT code, with a search for lower electronic states (156 atoms): 15 s on one H200.", "ωB97M-V single point in our DFT code, with a search for lower electronic states (156 atoms): 35 s on one H200.", "HSE06-D3(BJ) single point in our DFT code, with a search for lower electronic states, 3 runs (151 to 156 atoms): 665 to 964 s each on 16 vCPUs (AMD EPYC, Intel Xeon).", "search for a molecule's low forms with the learned potential OrbMol-v2, 6 runs (2 to 5 atoms): 9 to 21 s each on 8 vCPUs (AMD EPYC, Intel Xeon).", "r²SCAN+rVV10 relaxation of a molecule in our DFT code, with the learned potential OrbMol-v2 choosing the steps, 6 runs (2 to 5 atoms): 12 to 21 s each on 16 vCPUs (AMD EPYC).", "r²SCAN+rVV10 single point of a molecule in our DFT code, with a search for lower electronic states, 6 runs (2 to 5 atoms): 32 to 53 s each on 8 vCPUs (AMD EPYC, AMD EPYC 9755).", "rev-vdW-DF2 single point of a molecule in our DFT code, with a search for lower electronic states, 6 runs (2 to 5 atoms): 18 to 46 s each on 8 vCPUs (AMD EPYC, AMD EPYC 9755).", "RPBE single point of a molecule in our DFT code, with a search for lower electronic states, 6 runs (2 to 5 atoms): 9 to 20 s each on 8 vCPUs (AMD EPYC, AMD EPYC 9755).", "HSE06-D3(BJ) single point of a molecule in our DFT code, with a search for lower electronic states, 2 runs (2 atoms): 19 to 21 s each on 8 vCPUs (AMD EPYC).", "ωB97M-V single point of a molecule in our DFT code, with a search for lower electronic states, 2 runs (2 atoms): 59 to 66 s each on 8 vCPUs (AMD EPYC).", "ωB97M-V single point in our DFT code, with a search for lower electronic states, 2 runs (151 atoms): 1,204 to 1,850 s each on 16 vCPUs (AMD EPYC, Intel Xeon).", "HSE06-D3(BJ) single point of a molecule in our DFT code, with a search for lower electronic states (5 atoms): 9 s on one H100.", "ωB97M-V single point of a molecule in our DFT code, with a search for lower electronic states, 2 runs (5 atoms): 15 to 17 s each on one H100.", "HSE06-D3(BJ) single point of a molecule in our DFT code, with a search for lower electronic states, 3 runs (5 atoms): 10 to 11 s each on one H200.", "ωB97M-V single point of a molecule in our DFT code, with a search for lower electronic states, 2 runs (5 atoms): 13 to 17 s each on one H200."]}